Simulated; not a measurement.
{"subject": "Diffusion of one Na adatom on Ir(100)", "series": ["Adatoms on Ir(100), in which the adatom changes", "Na adatoms on metals' fcc (100) faces, in which the substrate's metal changes"], "substrate": "The cell has Ir₈₀ and one adatom, in 10.84 × 10.84 Å at 90°, and is 23.2 Å high. It was cut from the fcc crystal (a = 3.834 Å in r²SCAN+rVV10), with close-packed rows along x, and its lowest 32 atoms are held. The clean slab was relaxed in each semilocal method, also from one random shake, which found nothing lower by over 0.02 eV. No other reconstruction was tried, whatever the real face does.", "method": {"r²SCAN+rVV10": "Plane-wave PAW in the DFT code, with a cutoff of 570 eV (the middle of a smooth one), 3 × 3 k-points centred on Γ, Gaussian smearing of 0.15 eV extrapolated to zero, and a dipole correction. Sites and saddles were run without spin, unless a test of each found a lower magnetic state. Each site and saddle is converged to 0.03 eV/Å on DFT's own forces, and each saddle's DFT curvature along its path is negative or nearly zero, unless a doubt says otherwise. Forces had an SCF tolerance of 1e-6 eV an atom, which is looser than the default. Each energy had the default, and the program's search for lower electronic states.", "PBEsol": "Converged in the same way at its own lattice constant (-0.1%), with a cutoff of 420 eV. Its points began at r²SCAN+rVV10's, and it had no search of its own for other sites or paths.", "RPBE": "Converged in the same way at its own lattice constant (+1.4%), with a cutoff of 420 eV. Its points began at r²SCAN+rVV10's, and it had no search of its own for other sites or paths.", "search": "The learned potential PET-MAD-S v1.6.0, corrected to this case's 10 r²SCAN+rVV10 points, proposed the structures. From 5 unlike places it found 1 site and traced 1 path between sites, and 2 exchanges with one surface atom, of which DFT followed the lowest if it came within about 0.6 eV of the hops. Every energy here is DFT's, but which sites a saddle joins, and the stability of each point in other directions, rest on that corrected potential. An exchange that DFT didn't follow can still end far below the adatom's lowest site.", "left_out": "The energies have no zero-point or thermal part, and no spin–orbit coupling. The cell is neutral, and the surface has no defects but those named."}, "known_errors": ["Against 87 measured barriers on flat faces, mostly of metals, r²SCAN+rVV10's median error is 26% (0.08 eV), more often too high than too low, which misses our mark of 20%. Between cases that share an adatom or a substrate and differ by over 0.1 eV, it has the right order in 169 of 186 pairs, with a mean error of 47% of the mean difference. The measurements have errors too, and those of different laboratories sometimes differ severalfold. On the 67 that all three have, the median errors are 25% in r²SCAN+rVV10, 26% in PBEsol and 19% in RPBE.", "Against 26 measured adsorption energies of metal atoms, nearly all on metals, r²SCAN+rVV10's median error is 26% (0.53 eV; always guessing the measured median gives 15%), and it binds too strongly in 21. That misses our mark of 10%.", "A harder search from other starts, begun on another potential, was made for 24 random cases of this sort. It changed none of 31 barriers by over 0.03 eV, and 2 more had a value in only one of the searches. Rearranged structures are only met by chance, and it met one over 0.1 eV below the usual search's lowest in 1 of those cases. In one its lowest site was 1.6 eV (20%) higher.", "In 15 random cases on flat metals, two more layers with a finer k-mesh and more vacuum changed barriers by a mean of 0.01 eV (2% of their mean size) and at most 0.03 eV, and adsorption energies by a mean of 0.04 eV (1% or less of their mean size) and at most 0.14 eV. In 1 case the larger cell gave no barrier. In one more the two cells' lowest sites were unlike structures, 2.8 eV apart.", "In 11 random cases on flat metals, a wider cell changed barriers by a mean of 0.01 eV (3% of their mean size) and at most 0.07 eV, and adsorption energies by a mean of 0.04 eV (1% of their mean size) and at most 0.11 eV. In one more the two cells' lowest sites were unlike structures, 1.1 eV apart."], "meanings": "An adsorption energy is from the clean slab and the free atom, and is negative where the atom binds. A barrier for hopping is the highest saddle on the lowest route that was found from the adatom's lowest site to a copy of it, less that site's energy. A structure counts as rearranged, and not as a site, if an atom of the slab has left its place, or if the adatom lies over 2 Å below where it would touch the slab from above (by covalent radii).", "energies_eV": {"barrier for hopping, in the easiest direction": {"r²SCAN+rVV10": 0.137, "PBEsol": 0.136, "RPBE": 0.132}, "adsorption energy": {"r²SCAN+rVV10": -3.218, "PBEsol": -3.052, "RPBE": -2.645}}, "agreement_between_methods": ["The barrier for hopping spans 0.005 eV among these 3 methods, or 4% of their mean size.", "The adsorption energy spans 0.573 eV among these 3 methods, or 19% of their mean size.", "They agree on the sign of each energy that more than one of them gives."], "rates_per_second": {"about": "At 25, 100, 250 and 400 °C, for crossing one copy of that saddle from the site that its barrier counts from, by transition-state theory with no tunnelling or recrossing. Every method takes r²SCAN+rVV10's prefactors, which treat the adatom alone, on a held slab, as a quantum harmonic oscillator. The prefactors haven't been checked against measurements, and an error of 0.1 eV in a barrier changes a rate 49-fold at 25 °C and 5.6-fold at 400 °C.", "hopping, in the easiest direction": {"prefactor": "2.3e12, 2.3e12, 2.3e12, 2.3e12 (from vibrations of 2.3, 2.3 and 5.5 THz at the site, and 2.2 and 5.8 THz across the saddle)", "note": "The barrier is under 3 kT from 250 °C in RPBE, and from 400 °C in r²SCAN+rVV10 and PBEsol. The motion is then no longer by separate hops, and the rate is only a scale.", "r²SCAN+rVV10": "1.1e10, 3.2e10, 1.1e11, 2.1e11", "PBEsol": "1.1e10, 3.3e10, 1.1e11, 2.2e11", "RPBE": "1.3e10, 3.7e10, 1.2e11, 2.3e11", "fastest_over_slowest": "1.2, 1.2, 1.1, 1.1"}}, "routes_in_r²SCAN+rVV10": {"barrier for hopping, in the easiest direction": "Routes of this height span the whole plane. On the corrected potential one of them has 1 move, of 2.7 Å, and advances by (0.0, -2.7) Å."}, "sites_and_saddles_in_r²SCAN+rVV10": {"lowest site": {"place": "a fourfold hollow", "nearest_neighbours_A": "1 Ir at 3.08, 3 Ir at 3.09", "height_over_the_clean_slab's_outermost_atom_A": 2.41, "most_displaced_atom_of_the_slab": "Ir, by 0.00 Å", "adatom's_Bader_charge_e": 0.86, "adatom's_Hirshfeld_moment_muB": 0.0, "change_in_the_work_function_eV": -1.22, "atoms_around_the_adatom_A": "Na 0.00 0.00 0.00; Ir 1.35 -1.35 -2.42; Ir 1.35 1.36 -2.42; Ir -1.36 -1.35 -2.42; Ir -1.36 1.36 -2.42; Ir 0.00 0.00 -4.22"}, "saddle of the hop": {"energy_over_the_lowest_site_eV": 0.137, "place": "a bridge", "nearest_neighbours_A": "2 Ir at 2.92", "height_over_the_clean_slab's_outermost_atom_A": 2.57, "most_displaced_atom_of_the_slab": "Ir, by 0.02 Å", "adatom's_Bader_charge_e": 0.87, "adatom's_Hirshfeld_moment_muB": 0.0, "change_in_the_work_function_eV": -1.39, "adatom's_rough_share_of_the_motion_along_the_path": 1.0, "atoms_around_the_adatom_A": "Na 0.00 0.00 0.00; Ir 1.36 0.00 -2.58; Ir -1.36 0.00 -2.58; Ir 1.35 2.70 -2.56; Ir -1.36 2.70 -2.56; Ir 1.35 -2.71 -2.56; Ir -1.36 -2.71 -2.56"}}, "clean_surface": {"work_function_eV": {"r²SCAN+rVV10": 5.73, "PBEsol": 5.68, "RPBE": 5.4}, "top_layer's_d_band_centre_from_the_Fermi_level_eV": {"r²SCAN+rVV10": {"Ir": -2.19}}}, "free_atom": {"moment_muB": {"r²SCAN+rVV10": 1.0, "PBEsol": 1.0, "RPBE": 1.0}}, "run_times": ["r²SCAN+rVV10 relaxation of a bulk metal in the DFT code (1 atoms): 12 s on 8 vCPUs (AMD EPYC).", "r²SCAN+rVV10 relaxation of a clean slab (80 atoms): 676 s on 16 vCPUs (AMD EPYC).", "search for sites and paths on the learned potential PET-MAD-S v1.6.0 (81 atoms): 137 s on 8 vCPUs (Intel Xeon).", "r²SCAN+rVV10 single points that steer the search in the DFT code, 2 runs (81 atoms): 13 to 22 s each on one H100.", "search for sites and paths on the learned potential PET-MAD-S v1.6.0, corrected to the DFT points so far, 2 runs (81 atoms): 237 to 408 s each on 8 vCPUs (AMD EPYC).", "r²SCAN+rVV10 points that settle a minimum, and its search for lower states, in the DFT code (81 atoms): 55 s on one H100.", "r²SCAN+rVV10 points that settle a saddle, and its search for lower states, in the DFT code (81 atoms): 57 s on one H100.", "r²SCAN+rVV10 single point of a clean slab, with the search for lower states, in the DFT code (80 atoms): 773 s on 16 vCPUs (AMD EPYC).", "r²SCAN+rVV10 states of a free atom in the DFT code (1 atoms): 80 s on 8 vCPUs (Intel Xeon).", "r²SCAN+rVV10 single points for the adatom's vibrations in the DFT code, 2 runs (81 atoms): 27 to 29 s each on one H100.", "PBEsol relaxation of a bulk metal in the DFT code (1 atoms): 8 s on 8 vCPUs (AMD EPYC).", "PBEsol relaxation of a clean slab, 2 runs (80 atoms): 42 to 250 s each on 16 vCPUs (AMD EPYC).", "PBEsol single point of a clean slab, with the search for lower states, in the DFT code (80 atoms): 277 s on 16 vCPUs (AMD EPYC).", "PBEsol states of a free atom in the DFT code (1 atoms): 9 s on 8 vCPUs (AMD EPYC).", "PBEsol points that settle a minimum, and its search for lower states, in the DFT code (81 atoms): 28 s on one H100.", "PBEsol points that settle a saddle, and its search for lower states, in the DFT code (81 atoms): 34 s on one H100.", "RPBE relaxation of a bulk metal in the DFT code (1 atoms): 9 s on 8 vCPUs (AMD EPYC).", "RPBE relaxation of a clean slab, 2 runs (80 atoms): 30 to 284 s each on 16 vCPUs (AMD EPYC).", "RPBE single point of a clean slab, with the search for lower states, in the DFT code (80 atoms): 300 s on 16 vCPUs (AMD EPYC).", "RPBE states of a free atom in the DFT code (1 atoms): 10 s on 8 vCPUs (AMD EPYC).", "RPBE points that settle a minimum, and its search for lower states, in the DFT code (81 atoms): 25 s on one H100.", "RPBE points that settle a saddle, and its search for lower states, in the DFT code (81 atoms): 35 s on one H100."]}